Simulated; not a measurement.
{"formula": "Ag2AlF5", "space_group": "Immm", "property": "band gap under pressure", "method": {"name": "r²SCAN, from cells of slightly less and more volume with the shape and atoms relaxed, at 0 K", "program": "dft", "known_error": "In our tests of r²SCAN on nine mostly stiff crystals without moments, the gap's dE/d ln V was on average 1.0 eV from the measured one and its dE/dP 7 meV per GPa, though a soft crystal's error per GPa can be many times that."}, "notes": ["The remaining notes are on the crystal's structure and ground state.", "r²SCAN puts Cu's and Ag's filled d levels too high, so such a compound's gap is typically 1 to 2 eV too narrow, and can close."], "caution": "Some of these results are doubtful; see the notes after them.", "structure": {"cell": {"a": 3.689, "b": 5.639, "c": 9.931}, "sites": [["Ag", "4i", 0, 0, 0.3527], ["Al", "2a", 0, 0, 0], ["F", "2b", 0, 0.5, 0.5], ["F", "8l", 0, 0.2247, 0.128]], "relaxed_in": "r²SCAN", "starting_structure": "a calculated one from the Alexandria database"}, "values": {"gap_slope_with_pressure_meV_per_GPa": -11.8, "gap_slope_with_log_volume_eV": 0.83, "least_direct_gap_slope_with_log_volume_eV": 0.69, "hydrostatic_bulk_modulus_GPa": 70.0}, "ground_state": {"method": "r²SCAN", "program": "dft", "energy_above_hull_meV_per_atom": 0, "band_gap_eV": 2.0, "magnetic_order": "none"}, "notes_on_the_results": {"notes": ["With 2% less and more volume (steps of 0.02 in ln V), and the shape and atoms relaxed, the pressure changes by +1.49 and −1.31 GPa, which is a bulk modulus of 70.0 GPa. Each 1% of volume changes a by 0.12%, b by 0.31% and c by 0.57%.", "The r²SCAN gap changes by −15 meV when squeezed and by +18 meV when stretched, so dE/d ln V is 0.83 eV and dE/dP is −11.8 meV per GPa.", "The least direct gap changes by −13 meV when squeezed and by +15 meV when stretched, so its dE/d ln V is 0.69 eV and its dE/dP is −9.9 meV per GPa.", "A slope of under 1 eV in the volume is within the method's error, so even its sign is unsure."]}, "run_times": {"this_property": ["r²SCAN relaxation in a fixed cell, 8 runs (8 atoms, 432 k-points): from 5 s (1 step) to 12 s (4 steps) on 16 vCPUs (AMD EPYC), summing to 60 s.", "r²SCAN single point with band energies, 3 runs (8 atoms, 96 k-points, bands at 42 k-points): 8 s each on 4 vCPUs (AMD EPYC), summing to 24 s.", "Together these used 18 vCPU-minutes."]}}